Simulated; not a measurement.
{"formula": "Li4CoPtO6", "space_group": "C2", "property": "magnetic ground state among collinear orders", "method": {"name": "r²SCAN+U (U = 2.3 eV on Co)", "program": "dft", "known_error": "On oxides and halides with a U in our tests, it told rightly whether a magnet has a net moment or is an antiferromagnet in 158 of 184, missed measured ordered moments by 0.3 μB on average, and gave an order to 10 of 11 that really have none. Its competing phases and elements may have used any of our builds. Put on one zero, their energies agreed within 0.13 meV per atom in nine of ten, but about one magnetic run in fifty ended in another state."}, "notes": ["The moments are spins alone, and a site's is that within a sphere whose radius is about 0.4 of its atom's shortest bond.", "A label such as O3 counts that element's sites, in the structure's order.", "The values with spin–orbit coupling rest on a further run, with no atom moved and the spins started along c. All the others leave it out.", "In our tests on oxides, the gap in r²SCAN with a U missed measured ones by 0.5 eV on average, and was about as often too wide as too narrow."], "caution": "Some of these results are doubtful; see the notes after them.", "structure": {"cell": {"a": 5.027, "b": 8.72, "c": 4.995, "beta": 109.59}, "sites": [["Li", "2a", 0, 0, 0], ["Li", "2a", 0, 0.3252, 0], ["Li", "2a", 0, 0.6735, 0], ["Li", "2b", 0, 0.1645, 0.5], ["Co", "2b", 0, 0.8318, 0.5], ["Pt", "2b", 0, 0.4985, 0.5], ["O", "4c", 0.2267, 0.6736, 0.7295], ["O", "4c", 0.2375, 0.8353, 0.275], ["O", "4c", 0.2374, 0.9856, 0.7284]], "relaxed_in": "r²SCAN+U (U = 2.3 eV on Co)", "starting_structure": "a calculated one from the Open Quantum Materials Database"}, "values": {"magnetic_order": "ferromagnetic", "kind_of_order_is_decided_in_this_method": false, "net_moment_μB_per_formula_unit": 1.0, "magnetisation_T": 0.11, "site_moments_μB": {"Co": 1.11, "O3": -0.03}, "with_spin_orbit": {"sizes_of_spin_moments_μB": {"Co": 1.11}, "net_spin_moment_μB_per_formula_unit": 1.0}, "without_it_on_the_same_k_points": {"sizes_of_spin_moments_μB": {"Co": 1.11}, "net_spin_moment_μB_per_formula_unit": 1.0}, "list_of_orders": [{"order": "parallel spins", "energy_meV_per_magnetic_atom": 0}, {"order": "spins opposed in all of the Co–Co pairs at 4.99 Å, none at 5.03 Å and all at 5.78 Å", "energy_meV_per_magnetic_atom": 0.1}, {"order": "spins opposed in all of the Co–Co pairs at 4.99 Å, 2/3 at 5.03 Å and all at 5.78 Å", "energy_meV_per_magnetic_atom": 0.6}, {"order": "spins opposed in none of the Co–Co pairs at 4.99 Å, 2/3 at 5.03 Å and all at 5.78 Å", "energy_meV_per_magnetic_atom": 0.7}]}, "ground_state": {"method": "r²SCAN+U", "program": "dft", "energy_above_hull_meV_per_atom": 3}, "notes_on_the_results": {"notes": ["By their coarse meshes of k-points, the list's energies can be several meV off.", "The magnetic order is undecided, since the lowest states are too close to rank with confidence. One of them has opposed spins and no net moment, and the values are for another.", "This is the lowest state found from 12 collinear starts. The list's distances and energies, per Co, are from rougher runs with fewer k-points, on the structure relaxed from parallel spins. With the full k-points, and relaxed only where that promised a gain, the best other state lies 0.1 meV per Co higher. In the rougher runs, an opposed order at +0.6 meV per Co has a gap in r²SCAN+U that is 0.21 eV wider than parallel spins'. The list leaves out further states, from +1.1 up.", "The electrons with a U may settle in several states, and this is the lowest that a search found in this cell. A run that starts from free atoms' orbitals, with high parallel spins, ends instead in a metal with moments of 2.6 μB. That lies 55 meV per atom above the lowest state that a search of the orbitals finds, with both on a starting guess that a learned potential had relaxed and DFT hadn't."]}}